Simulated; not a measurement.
{"formula": "Ba3Lu4O9", "space_group": "R32", "property": "point defect", "of": {"defect": "Lu on Ba's site", "site_is_one_of": [["Ba", "3a", 0, 0, 0], ["Ba", "6c", 0, 0, 0.4183]]}, "method": {"name": "HSE06 supercell at one k-point, with the atoms held where r²SCAN left them after a search in PBEsol, and corrected for its size", "program": "VASP 6.6.1, with our DFT code for the band gap and the permittivities, and pydefect 0.10.1 for the correction", "known_error": "This sort of defect wasn't checked systematically, but donors' levels deeper than 0.1 eV were 0.3 eV from measured ones on average, and anion vacancies' 0.5 eV."}, "notes": ["Charges from +1 to −1 were calculated, in a supercell of 64 atoms whose images lie 10.8 Å apart. There, at one mean-value k-point, away from Γ, VASP relaxed nine defect structures with PBEsol, and then, with r²SCAN, the best at each charge that the defect held. A relaxation stops, often at its first step in the second functional, once it is predicted to gain under 4 meV more in the first or 8 meV in the second, and that gain is counted. One that runs out of steps may have up to 50 meV left. The size correction (after Kumagai and Oba) uses a static permittivity of 21 to 58 by axis.", "The remaining notes are on the crystal's structure and ground state.", "The gap in r²SCAN is typically 20 to 30% too narrow, by our tests."], "caution": "Some of these results are doubtful; see the notes after them.", "structure": {"cell": {"a": 5.999, "c": 24.889}, "sites": [["Ba", "3a", 0, 0, 0], ["Ba", "6c", 0, 0, 0.4183], ["Lu", "6c", 0, 0, 0.157], ["Lu", "6c", 0, 0, 0.2819], ["O", "9d", 0.5498, 0, 0], ["O", "18f", 0.0121, 0.4611, 0.4436]], "relaxed_in": "r²SCAN", "starting_structure": "a calculated one from the Open Quantum Materials Database"}, "values": {"host_band_gap_eV": 4.7, "stable_charges": [1, 0], "transition_levels": [{"charges": "+1/0", "above_valence_band_eV": 4.11, "below_conduction_band_eV": 0.59}]}, "ground_state": {"method": "r²SCAN", "program": "our DFT code", "energy_above_hull_meV_per_atom": 8, "magnetic_order": "none"}, "notes_on_the_results": {"notes": ["The perfect crystal gains by a distortion that a defect or a carrier set off in another calculation, so it is probably unstable at 0 K, and these numbers are for the undistorted form.", "From another starting structure this defect rearranged the whole cell, so a lower form exists, its energies are upper limits, and its levels may be wrong.", "VASP then ran HSE06 on two of the defect's structures and on the perfect cell, with the atoms held. Those are the states that were stable in r²SCAN or might become so, and the hybrid hasn't tested any other charge. The valence-band top is the perfect cell's highest level, moved by r²SCAN's step from its k-point to the true top, and the gap of 4.7 eV is HSE06's by our DFT code.", "As the Fermi level rises through the gap, the defect's charge goes from +1 to 0. (+1/0) lies 4.11 eV above the valence-band top and 0.59 eV below the conduction-band bottom. No negative state was found to be stable in the gap.", "Counting from the valence-band top, the study from r²SCAN's energies, in the same gap, has (+1/0) at 4.08 eV.", "At a charge of +1, it has 6 O at 2.31 to 2.39 Å, where Ba had 9 O at 2.70 to 3.29 Å (of which 3 O are now 4.20 Å away), and lies 0.9 Å off the site. At a charge of 0, with one unpaired electron and 56% of the atoms' spin on two Ba, it has 6 O at 2.30 to 2.38 Å, where Ba had 9 O at 2.70 to 3.29 Å (of which 3 O are now 4.19 Å away), and lies 0.9 Å off the site.", "It didn't settle on every site, so a lower one may have been missed. At a charge of −1 the extra electrons spread widely from each of the search's usual starting structures that settled in PBEsol, whose conduction band lies too low. So four distorted starting structures were relaxed again at a k-point where that band lies 0.05 eV higher. None gave a settled structure with those electrons localised in the gap. A DX centre isn't ruled out.", "Places off the site weren't searched at a charge of +1, and so small an ion may lie lower at one. Only the nearest neighbours are listed, so longer bonds may be left out.", "HSE06 often makes so wide a gap too narrow, by a few tenths of an eV or, in the widest, by over 2 eV, so levels may lie further from one edge or both than is given, and one just inside the true gap may be missed.", "The remaining notes are on the crystal's structure and ground state.", "The crystal lies 8 meV per atom above another structure of this formula, one from the Materials Project in space group R3."]}, "run_times": {"this_property": ["Our DFT code, r²SCAN single point (16 atoms, 49 k-points): 8 s on 4 vCPUs (AMD EPYC).", "Our DFT code, HSE06 single point with band energies (16 atoms, 25 k-points, bands at 4 k-points): 2.3 min on 16 vCPUs (Intel Xeon).", "Our DFT code, r²SCAN single point with band energies (16 atoms, 108 k-points, bands at 4 k-points): 12 s on 4 vCPUs (AMD EPYC).", "Our DFT code, r²SCAN DFPT Γ-point phonons, permittivity and Born charges with their ground state (16 atoms, 49 k-points, further k-points of its own for the field's response): 56 s on 16 vCPUs (AMD EPYC).", "pydefect, finite-size charge corrections, 10 runs: 2 to 3 s each on 4 vCPUs, summing to 26 s.", "Its runs, timed or not, include those on the perfect crystal, and the semilocal search for the defect's structures."]}}